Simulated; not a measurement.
{"step": "Rh(CH3C(O)CHC(CH2)O)(acac)2* → Rh(acac)2* + CH3C(O)CHC(CH2)O*", "abbreviations": {"acac": "acetylacetonate, C5H7O2"}, "face": "MnP-type RhSi(011)", "about": "Part of a network of reactions for the thermal atomic layer deposition of RhSi on itself. The slab was cut from the crystal at rev-vdW-DF2's lattice (a = 5.570, b = 3.107, c = 6.393 Å), and is 7.0 Å thick, with its lowest 50% of atoms held and Si outermost. In rev-vdW-DF2 it had the lowest surface energy of 38 endings of 9 low-index faces that aren't polar, each in its smallest cell, at chemical potentials midway between those of the film's equilibria with its two neighbouring solids. In rev-vdW-DF2's tests of this slab with Cl, CO and an adatom, a finer k-mesh than the energies' moved an energy of adsorption by up to 0.02 eV (1.2%), and more held layers by 0.05 eV (3.8%), where the percentages are of those energies' mean size. The film is taken to be this form of the crystal, though it may grow in another, or be amorphous.", "method": "Plane-wave PAW DFT in our DFT code. rev-vdW-DF2 made the structures and vibrations, from starts that learned potentials proposed, and r²SCAN+rVV10, optB88-vdW and RPBE are single points on those structures. optB88-vdW is close kin to rev-vdW-DF2, so their agreement shows little, and RPBE has no dispersion, so it binds large fragments too weakly. A star marks what is adsorbed. Each fragment is alone in its cell on a clean face, where a film that grows is crowded and rough. Energies are electronic, with no zero-point energy unless they say so. The slab is Rh48Si48, with its lowest 48 atoms held, in a cell of 1.58 nm² by 25 Å, with a dipole correction. Its k-mesh is 2×2 shifted for structures and 2×2 shifted for energies, which are extrapolated from a Gaussian smearing of 0.2 eV. Each energy had a search for lower electronic states. rev-vdW-DF2's also tested for a magnet, and the other methods have spin only where it found one. Wavenumbers are with the slab held still, so by the reduced mass the stretch of a bond to one of its atoms is too low, by up to about half where that atom is much the lighter. Reactants and products are each at their lowest found, and apart, from runs that aren't among those timed here. Atoms count as bonded within 1.22 times the sum of their covalent radii plus 0.1 Å, and hollows of different stacking aren't told apart.", "search": "The learned potential PET-MAD began 32 scans, and refined the lowest, which it also tried at 24 other places. Another learned potential climbed from 32 copies of the lowest tops. DFT tried 3 of the lowest paths, and a lower one may exist. Moves between sites and conformers are taken to be faster than the step. One calculator jumped between all these structures, which is the likely cause of any warning on its trajectory's energy.", "known_errors": ["Against 15 barriers of small molecules on Ru, Rh, Ir and NiAl, derived from measurements (three are those of functionals that match molecular beams, one of them RPBE), the mean absolute error was 0.41 eV (46% of the mean size) in rev-vdW-DF2, 0.50 (55%) in r²SCAN+rVV10, 0.35 (39%) in optB88-vdW and 0.16 (18%) in RPBE. On average rev-vdW-DF2 put the 7 from the gas 0.56 eV (77%) too low, the 5 splittings on the surface 0.29 eV (31%) too low and the 3 recombinations 0.28 eV (22%) too high. In rev-vdW-DF2, 29 differences between them of over 0.2 eV (0.87 on average) were 58% off, and 86% had the right sign. So rev-vdW-DF2 missed our pass mark (0.2 eV and 25%, with differences under 50% off and 85% right in sign). RPBE met it. Trends between faces are barely tested. No measured case had a halogen, a precursor or a large ligand, or was on Mo or a silicide.", "In all 26 whole reactions that were checked against tabulated enthalpies (of metal halides, carbonyls and RuO₄), all four methods put the way from the gaseous precursor to the film too far uphill, by a mean 1.6 to 1.9 eV a molecule (47% to 57% of the mean size). Their spread doesn't show this error, and how it's shared among the steps is unknown.", "A random 162 steps were searched again on PET-MAD alone, about three times as hard and from another seed. In rev-vdW-DF2 its top was over 0.1 eV lower (about 14% of a typical barrier) in 24, and that much higher in 11. Only 10 of the lower ones were converged saddles that lead to the products, and those were at most 0.5 eV lower.", "As a test of the program alone, VASP made r²SCAN+rVV10 single points on the same structures for 1099 steps of smaller fragments without spin. Its barriers differed from our DFT code's by a mean 0.004 eV (0.6% of their mean size), and by at most 0.03."], "outcome": "The top is a saddle that was converged on DFT's forces, with a negative curvature along its mode. DFT relaxations from its two sides gave the structures before and after it. Those could stop at 0.05 eV/Å, so either may be a shelf and no true minimum. The saddle's mode hardly changes the reacting Rh–O distance, so it's mainly another motion, such as a turn, a slide or an approach to the slab.", "top_above_the_reactants_eV": {"rev-vdW-DF2": 1.17, "r²SCAN+rVV10": 1.3, "optB88-vdW": 1.2, "RPBE": 1.17, "range": "0.13 eV, 11% of their mean size (0.13 eV without RPBE)"}, "reaction_energy_eV": {"rev-vdW-DF2": -1.48, "r²SCAN+rVV10": -1.5, "optB88-vdW": -1.36, "RPBE": -1.45, "range": "0.14 eV, 10% of their mean size (0.14 eV without RPBE)", "signs": "agree"}, "rates": {"about": "By transition-state theory, at kT/h over the highest in free energy of the top and the two sides, with no tunnelling, diffusion or count of equivalent paths. Where two fragments meet, a constant is per site, and is to be multiplied by both coverages. The adsorbate's atoms vibrate harmonically on a rigid slab, with imaginary modes and those under 50 cm⁻¹ raised to that, which understates the entropy of what is loosely bound.", "°C": [200, 300, 400], "forward": {"rev-vdW-DF2_zero_point_change_to_the_top_eV": -0.04, "rev-vdW-DF2_prefactor_over_the_top_at_300_°C_per_s": "5.6e+12", "log10_rate_constant_per_s": {"rev-vdW-DF2": [0.6, 2.8, 4.3], "r²SCAN+rVV10": [-0.7, 1.7, 3.4], "optB88-vdW": [0.4, 2.6, 4.1], "RPBE": [0.6, 2.8, 4.3], "range": [1.3, 1.1, 0.9], "range_without_RPBE": [1.3, 1.1, 0.9]}}, "backward": {"rev-vdW-DF2_zero_point_change_to_the_top_eV": 0.03, "rev-vdW-DF2_prefactor_over_the_top_at_300_°C_per_s": "4.5e+11", "log10_rate_constant_per_s": {"rev-vdW-DF2": [-16.9, -11.9, -8.4], "r²SCAN+rVV10": [-18.4, -13.2, -9.5], "optB88-vdW": [-15.8, -11.1, -7.7], "RPBE": [-16.5, -11.6, -8.2], "range": [2.6, 2.1, 1.8], "range_without_RPBE": [2.6, 2.1, 1.8]}}}, "in_rev-vdW-DF2": {"apart": {"Rh(CH3C(O)CHC(CH2)O)(acac)2*": "Rh to 1 Si; C to 1 Si (×2); O to 1 Si (×2)", "Rh(acac)2*": "Rh to 4 Rh and 2 Si; O to 1 Si (×2)", "CH3C(O)CHC(CH2)O*": "C to 1 Si; O to 1 Si (×2)"}, "along_the_path": {"before": {"eV_against_the_top_on_the_structures_mesh": -1.16, "parting_Rh1–O6_Å": 2.06, "bonded": "Rh to 1 Si; C to 1 Si (×2); O to 1 Si (×2)"}, "top": {"eV_against_the_top_on_the_structures_mesh": 0.0, "parting_Rh1–O6_Å": 2.98, "bonded": "Rh to 1 Rh and 2 Si; C to 1 Si (×2); O to 1 Si (×3)"}, "after": {"eV_against_the_top_on_the_structures_mesh": -0.11, "parting_Rh1–O6_Å": 3.06, "bonded": "Rh to 1 Rh and 1 Si; C to 1 Si (×2); O to 1 Si (×3)"}}, "at_the_top": {"bonds_to_the_slab_Å": {"Rh1–Si(s)": [2.3, 2.9], "Rh1–Rh(s)": [2.74], "C2–Si(s)": [1.98], "O6–Si(s)": [2.16], "O14–Si(s)": [1.75], "O28–Si(s)": [1.72], "C35–Si(s)": [2.12]}, "own_bonds_Å": {"C2–C5": 1.47, "C5–O6": 1.29, "C5–C7": 1.44, "C7–C9": 1.38, "C9–C10": 1.49, "C9–O14": 1.35, "C15–C19": 1.5, "Rh1–O20": 2.06, "C19–O20": 1.27, "C19–C21": 1.43, "C21–C23": 1.37, "C23–C24": 1.49, "C23–O28": 1.32, "C29–C33": 1.5, "Rh1–O34": 2.22, "C33–O34": 1.25, "C33–C35": 1.47, "C35–C37": 1.46, "C37–C38": 1.49, "Rh1–O42": 2.03, "C37–O42": 1.26}, "bader_charge_e": -2.62, "bader_charges_e": {"Rh1": 0.33, "C2": -0.55, "C5": 0.75, "O6": -1.2, "C7": -0.05, "C9": 0.59, "C10": 0.02, "O14": -1.34, "C15": -0.02, "C19": 0.81, "O20": -1.05, "C21": -0.03, "C23": 0.65, "C24": 0.01, "O28": -1.35, "C29": -0.01, "C33": 0.87, "O34": -1.1, "C35": -0.41, "C37": 0.8, "C38": 0.0, "O42": -1.06}, "work_function_eV": {"clean": 4.84, "with_it": 3.61}, "d_band_centre_of_the_bonded_atoms_when_clean_eV": -2.07, "largest_move_of_a_slab_atom_Å": 0.56, "wavenumbers_cm-1": "35i 44 54 61 71 81 82 96 98 102 108 112 121 128 135 142 150 154 160 161 163 176 183 190 194 217 229 233 237 255 282 295 338 344 371 378 392 404 424 448 479 481 512 524 536 537 576 593 622 623 650 668 693 757 781 814 838 858 903 919 932 947 951 967 972 988 991 992 995 1001 1006 1009 1013 1018 1022 1139 1158 1181 1219 1240 1249 1314 1316 1329 1333 1343 1344 1356 1367 1377 1391 1392 1397 1399 1402 1404 1406 1412 1413 1422 1431 1497 1506 1532 1573 1581 2842 2874 2883 2911 2929 2975 2977 2983 2985 2987 2997 3017 3023 3040 3043 3057 3058 3059 3063 3100", "structure_Å": "Rh1 0.00 0.00 1.96; C2 -2.34 -4.11 2.15; H3 -2.82 -5.02 2.53; H4 -2.81 -3.20 2.54; C5 -0.87 -4.09 2.26; O6 -0.26 -2.96 2.24; C7 -0.16 -5.34 2.16; H8 -0.74 -6.21 1.86; C9 1.20 -5.51 2.29; C10 2.14 -4.52 2.88; H11 2.95 -5.05 3.41; H12 1.64 -3.80 3.54; H13 2.61 -3.94 2.06; O14 1.77 -6.67 1.90; C15 -1.67 -0.96 4.33; H16 -2.25 -1.60 5.00; H17 -1.27 -0.13 4.92; H18 -0.84 -1.53 3.90; C19 -2.54 -0.39 3.24; O20 -2.05 -0.08 2.11; C21 -3.93 -0.18 3.53; H22 -4.31 -0.67 4.43; C23 -4.78 0.66 2.87; C24 -6.20 0.84 3.29; H25 -6.85 0.58 2.44; H26 -6.39 1.91 3.51; H27 -6.46 0.23 4.16; O28 -4.39 1.43 1.87; C29 -0.19 4.12 3.05; H30 0.52 4.73 3.63; H31 -1.19 4.14 3.51; H32 -0.24 4.58 2.04; C33 0.29 2.71 2.89; O34 -0.41 1.75 3.26; C35 1.59 2.51 2.22; H36 2.17 3.44 2.16; C37 2.38 1.36 2.64; C38 3.77 1.55 3.14; H39 3.82 2.33 3.92; H40 4.18 0.61 3.50; H41 4.37 1.91 2.28; O42 1.95 0.18 2.51; Rh(s) -0.78 0.72 -0.57; Si(s) -0.23 -1.73 0.45; Si(s) 1.21 1.96 0.20; Si(s) -2.57 -4.11 0.18; Si(s) 2.07 -7.07 0.23; Si(s) -4.73 1.52 0.19"}}, "run_times": ["a search for a fragment's poses with the learned potential PET-MAD (138 atoms): 1,927 s on 16 vCPUs (Intel Xeon).", "a search for a step's saddles with the learned potential PET-MAD (138 atoms): 1,583 s on 16 vCPUs (AMD EPYC).", "rev-vdW-DF2 search for a saddle and its ends in our DFT code, with the learned potential PET-MAD choosing the steps, 2 runs (138 atoms): 1,086 to 1,486 s each on 16 vCPUs (AMD EPYC).", "rev-vdW-DF2 relaxation of a slab in our DFT code (96 atoms): 34 s on 16 vCPUs (AMD EPYC).", "rev-vdW-DF2 single point on a slab in our DFT code, with a search for lower electronic states, 3 runs (96 to 138 atoms): 30 to 503 s each on 16 vCPUs (AMD EPYC, Intel Xeon).", "r²SCAN+rVV10 single point on a slab in our DFT code, with a search for lower electronic states, 2 runs (96 to 138 atoms): 138 to 220 s each on 16 vCPUs (AMD EPYC).", "optB88-vdW single point on a slab in our DFT code, with a search for lower electronic states, 2 runs (96 to 138 atoms): 26 to 56 s each on 16 vCPUs (AMD EPYC).", "RPBE single point on a slab in our DFT code, with a search for lower electronic states, 2 runs (96 to 138 atoms): 19 to 48 s each on 16 vCPUs (AMD EPYC, Intel Xeon).", "searches for saddles and their ends with a learned potential, and not DFT (138 atoms): 16 s on one shared H100.", "rev-vdW-DF2 force constants of an adsorbate by finite differences in our DFT code, 7 runs (138 atoms): 825 to 3,055 s each on 16 vCPUs (AMD EPYC, Intel Xeon)."]}